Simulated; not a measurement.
{"series": "Core levels of the products of the adsorption of the hydrides of group 16 on bare Co(0001)", "what_changes": "the element", "about": "These values are gathered from the members' own records, and the series may have further members that aren't given here. A pair of members is compared in the methods that have both. The methods disagree on it if two put it in opposite orders, each by more than any stated margin, and it's otherwise too close to tell if one is within that margin. Signs are counted likewise. A percentage is null where the mean size is within the margin. Agreement between methods doesn't show that they're right.", "quantities": [{"quantity": "shift of the named atom's line from the free molecule's, in eV", "methods_and_checks": ["Plane-wave PAW DFT in VASP 6.6.1, as the difference of total energies with and without a core hole, corrected on a surface for the hole's periodic images. Each functional takes the same structure, which r²SCAN+rVV10 in our DFT code relaxed, mostly from a learned potential's proposal. Each element's binding energies are tied to one measured line, so the functionals' agreement on their size shows little, and it's their changes between members that test them. The runs have a frozen core, and on our test molecules r²SCAN's 2p shifts of Al, Si, P and S were on average 6 to 7% larger than all-electron PySCF's, by up to 0.6 eV, and some metals' were off by as large a share or more. A small shift whose initial- and final-state parts nearly cancel can be off by a larger one. A member with unlike atoms of an element gives the sort that its note names. Unless the quantity names an element, that atom can be of another element from one member to the next, as the one that binds comes first. Outside metals each face has its own zero, its vacuum level, so a change of binding energy between faces includes that of their potentials, and spectra wouldn't show it as it stands. Members can differ in their site and coverage, and their own records have the known errors."], "members": [{"member": "H2S", "note": "2p3/2 of S, bonded to 3 Co of the surface; counted from free H2S's S bonded to 2 H", "r²SCAN": -4.38, "RPBE": -4.43, "PBEsol": -3.98}, {"member": "H2Se", "note": "3d5/2 of Se, bonded to 3 Co of the surface; counted from free H2Se's Se bonded to 2 H; its sort is unchecked against measurements", "r²SCAN": -4.03, "RPBE": -4.06, "PBEsol": -3.69}], "agreement": {"margin": 0.1, "all methods": {"on_each_member's_sign": {"agree": 2, "disagree": 0}, "on_each_pair's_order": {"agree": 1, "disagree": 0}}, "RPBE against r²SCAN": {"on_each_member's_sign": {"agree": 2, "disagree": 0}, "on_each_pair's_order": {"agree": 1, "disagree": 0}, "mean_difference": -0.04, "mean_absolute_difference_as_percent_of_the_mean_size": 1.0, "mean_absolute_difference_in_changes_between_members_as_percent_of_their_mean_size": 5.7}, "PBEsol against r²SCAN": {"on_each_member's_sign": {"agree": 2, "disagree": 0}, "on_each_pair's_order": {"agree": 1, "disagree": 0}, "mean_difference": 0.37, "mean_absolute_difference_as_percent_of_the_mean_size": 8.8, "mean_absolute_difference_in_changes_between_members_as_percent_of_their_mean_size": 17.1}}}, {"quantity": "shift from the substrate's own line, of a surface atom that the species has changed, in eV", "methods_and_checks": ["Plane-wave PAW DFT in VASP 6.6.1, as the difference of total energies with and without a core hole, corrected on a surface for the hole's periodic images. Each functional takes the same structure, which r²SCAN+rVV10 in our DFT code relaxed, mostly from a learned potential's proposal. Each element's binding energies are tied to one measured line, so the functionals' agreement on their size shows little, and it's their changes between members that test them. The runs have a frozen core, and on our test molecules r²SCAN's 2p shifts of Al, Si, P and S were on average 6 to 7% larger than all-electron PySCF's, by up to 0.6 eV, and some metals' were off by as large a share or more. A small shift whose initial- and final-state parts nearly cancel can be off by a larger one. A member with unlike atoms of an element gives the sort that its note names. Unless the quantity names an element, that atom can be of another element from one member to the next, as the one that binds comes first. Outside metals each face has its own zero, its vacuum level, so a change of binding energy between faces includes that of their potentials, and spectra wouldn't show it as it stands. Members can differ in their site and coverage, and their own records have the known errors."], "members": [{"member": "H2S", "note": "2p3/2 of surface Co bonded to 9 Co, and to S of the species; its own record has a doubt", "r²SCAN": -0.02, "RPBE": -0.04, "PBEsol": -0.05}, {"member": "H2Se", "note": "2p3/2 of surface Co bonded to 9 Co, and to Se of the species; its own record has a doubt; its sort is unchecked against measurements", "r²SCAN": -0.13, "RPBE": -0.12, "PBEsol": -0.14}], "agreement": {"margin": 0.1, "all methods": {"on_each_member's_sign": {"agree": 1, "disagree": 0, "too_close_to_tell": 1}, "on_each_pair's_order": {"agree": 0, "disagree": 0, "too_close_to_tell": 1}}, "RPBE against r²SCAN": {"on_each_member's_sign": {"agree": 1, "disagree": 0, "too_close_to_tell": 1}, "on_each_pair's_order": {"agree": 0, "disagree": 0, "too_close_to_tell": 1}, "mean_difference": -0.005, "mean_absolute_difference_as_percent_of_the_mean_size": null, "mean_absolute_difference_in_changes_between_members_as_percent_of_their_mean_size": 27.3}, "PBEsol against r²SCAN": {"on_each_member's_sign": {"agree": 1, "disagree": 0, "too_close_to_tell": 1}, "on_each_pair's_order": {"agree": 0, "disagree": 0, "too_close_to_tell": 1}, "mean_difference": -0.02, "mean_absolute_difference_as_percent_of_the_mean_size": null, "mean_absolute_difference_in_changes_between_members_as_percent_of_their_mean_size": 18.2}}}]}